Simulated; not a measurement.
{"formula": "MnF2", "space_group": "P4_2/mnm", "property": "relaxed structure and ground state", "method": {"name": "AM05", "program": "VASP 6.6.1", "in_general": "The crystal is relaxed with density functional theory in VASP, a plane-wave PAW code, using AM05, a GGA functional, with spin. DFT starts from a learned potential's guess (PET-MAD or PET-OMat) where that lies near the starting structure, and from the starting structure too where the guess goes far. A few collinear magnetic orders are tried wherever a moment survives, and the relaxation keeps the starting symmetry unless such an order lowers it. All this is at 0 K, for perfectly ordered crystals, without zero-point energy, spin–orbit coupling, a Hubbard U or long-range dispersion forces. VASP gives the energies, forces and stresses, and our own optimiser moves the atoms and the cell, with the stress corrected for the finite cutoff."}, "values": {"volume_Å3_per_atom": 13.08, "density_g_per_cm3": 3.93, "band_gap_eV": 2.22, "least_direct_gap_eV": 2.29, "magnetic_order": "antiferromagnetic", "net_spin_moment_μB_per_formula_unit": 0.0, "largest_atomic_spin_moment_μB": 4.14}, "structure": {"cell": {"a": 4.891, "c": 3.281}, "sites": [["Mn", "2a", 0, 0, 0], ["F", "4f", 0.3038, 0.3038, 0]], "relaxed_in": "AM05", "starting_structure": "a measured one from the Crystallography Open Database", "before_relaxation": {"space_group": "P4_2/mnm", "cell": {"a": 4.874, "c": 3.311}, "sites": [["Mn", "2a", 0, 0, 0], ["F", "4f", 0.3053, 0.3053, 0]]}}, "measured": ["Measured at an unlisted temperature: a = 4.874 Å and c = 3.311 Å (Baur and Khan, Acta Crystallographica B, 1971; COD 9007535). The relaxed volume is 0.2% smaller. In the measured cell, the relaxed fractional coordinates put every atom within 0.01 Å of its measured place."], "notes_on_the_results": {"notes": ["Relaxed MnF₂: space group P4_2/mnm, 6 atoms in the primitive cell, 13.08 Å³ per atom, 3.93 g/cm³", "Neighbours: Mn has 6 F (2 at 2.10 and 4 at 2.13 Å) [MnF₆ octahedron, angles 79 to 101°]. F has 3 Mn (1 at 2.10 and 2 at 2.13 Å). The shortest Mn–Mn distance is 3.28 Å.", "Elemental F couldn't be calculated in AM05, so there is no formation energy.", "Magnetism: antiferromagnetic, with no net moment. Spins are parallel out to 3.28 Å, and opposed in all of the Mn–Mn pairs at 3.83 Å and in none at 4.89 Å. The spins form alternating (100) layers, 2.4 Å apart. The moments within atomic spheres, whose radii are about 0.4 of each atom's shortest bond and so grow with it, are Mn ±4.14, F ±0.03 μB.", "This is the lowest state found from nine collinear starts. On the structure relaxed from parallel spins, rougher runs with fewer k-points give the states these energies in meV per Mn, by the share of Mn–Mn pairs that are opposed: this order (none at 3.30 Å, all at 3.84 Å and none at 4.90 Å), −54; half at 3.30 Å, 3/4 at 3.84 Å and none at 4.90 Å, −43; all at 3.30 Å, half at 3.84 Å and all at 4.90 Å, −33; all at 3.30 Å, half at 3.84 Å and half at 4.90 Å, −32; parallel, 0. With each relaxed and with the full k-points, this state lies 56 meV per Mn below parallel spins. The list leaves out further states, from −32 up.", "Band gap (AM05): 2.22 eV, indirect, from X to Γ. The least direct gap is 2.29 eV, at Γ."]}, "run_times": {"this_calculation": ["VASP, AM05 single point, 12 runs (spin-polarised): from 12 s (6 atoms, 72 k-points, light settings) to 58 s (12 atoms, 36 k-points, light settings) on 16 vCPUs, summing to 6.5 min.", "VASP, AM05 single point, 2 runs (24 atoms, 18 k-points, spin-polarised, light settings): 1.8 to 1.9 min each on 32 vCPUs (AMD EPYC).", "The learned potential PET-OMat, finite-difference Hessian to precondition DFT's relaxation, 2 runs (6 atoms): 7 to 8 s each on 4 vCPUs (Intel Xeon).", "VASP, AM05 relaxation, 2 runs (6 atoms, 54 k-points, spin-polarised, 3 steps): 42 to 59 s each on 16 vCPUs.", "VASP, AM05 single point with band energies (6 atoms, 250 k-points, bands at 171 k-points, spin-polarised): 91 s on 16 vCPUs (AMD EPYC).", "Together these used 4.6 vCPU-hours."]}}